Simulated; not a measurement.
{"material": "amorphous SiO₂/largely crystalline HfO₂ with an oxide layer of 75% B and 25% P", "family": "dipole layers between amorphous silica and largely crystalline hafnia", "design": {"dopant": "P", "codopant": "B", "share": 75}, "added_cations_1e14_per_cm2": {"B": 5.44, "P": 1.81}, "method": "Learned potentials made this structure. NEP89 quenched the two films, and PET-MAD relaxed them, and then, with every mass set to 25 u, melted the middle of the stack at 5000 K, held it at 3200 K for 4.5 ps, cooled it to 1400 K in 9 ps and then to 100 K, and relaxed it. r²SCAN at 500 eV (PAW, Γ point, dipole correction) then relaxed it for up to 12 steps, towards 0.12 eV/Å. Atoms tagged 0 stayed where the potentials put them, and those tagged 2 moved as one body. The undoped stacks' and crystalline oxides' values were calculated beforehand in the DFT code, with the same PAW files. A threshold shift is the vacuum step of a blank, which is the same stack with a layer of HfO₂, less this stack's. In trials with P alone, no chain of bonds joined the silica to the hafnia in 3 of 16 cells. The shift of such a cell is that of two separate faces with the oxide between them, and not of a bonded gate stack.", "check_against_measurements": "This method missed its check: for six elements, differences between mean shifts were 0.32 V off, where 0.25 was allowed and predicting no change gives 0.44. That supports a large change's direction, and not its size. The other quantities are unchecked. No measured shift was compared for B. No measured shift was compared for P.", "limits": "There is no silicon channel, gate metal or fixed charge, and the layer was put at the interface by hand. The potentials have no explicit long-range electrostatics. PET-MAD's energies favour large dipoles more than r²SCAN's do, so it probably exaggerates differences between layers. The slab's free faces can set its gap. The melt's height is fixed by an assumed volume for each oxide, which the added thickness mostly repeats.", "note": "This is one small glass. Its step scatters from glass to glass by 0.6 to 1.2 V, depending on the layer, so only the mean of many is a prediction. A state's shares are as the DFT code divides it among the atoms, and another division would give other shares.", "zero_of_the_shifts": "The blank only adds HfO₂ to HfO₂, which should shift nothing, yet its vacuum step lies 0.26 ± 0.05 V from that of the stack with no layer, for an unknown cause. So the zero of these shifts is unsure by about that much, and those from the blank were mostly more negative than the measured ones.", "threshold_shift_of_all_cells_V": {"mean": -0.31, "standard_error": 0.099, "cells": 124, "mean_from_the_stack_with_no_layer": -0.061}, "r2SCAN": {"vacuum_step_hafnia_less_silica_eV": -2.885, "slab_gap_eV": 2.433, "highest_filled_state_shares": {"O": 0.95, "Si": 0.05, "Hf": 0.0, "B": 0.0, "P": 0.0}, "lowest_empty_state_shares": {"O": 0.4, "Si": 0.0, "Hf": 0.59, "B": 0.0, "P": 0.0}, "threshold_shift_V": 0.958, "largest_force_left_eV_per_angstrom": 0.095, "dopants": {"B": {"effective_coordination_number": 2.79, "oxygen_bond_angstrom": 1.355, "share_of_its_oxygens_on_Si": 0.25, "share_of_its_oxygens_on_Hf": 0.62}, "P": {"effective_coordination_number": 3.94, "oxygen_bond_angstrom": 1.533, "share_of_its_oxygens_on_Si": 0.29, "share_of_its_oxygens_on_Hf": 0.43}}, "Si_O_Si_bridges": 45, "oxygens_on_one_Si": 7, "O_O_bonds": 0}, "structure_from_the_learned_potentials": {"cell_angstrom": [10.5, 10.5, 29.0], "elements": "O O O O Si O O Si Si Si O O Si O O O O Si Si O O O O O Si Si O Si O O O O O Si Si Si O Si Si Si Si O O O O O O Si O O O O O O O O O O Si Si Si O O Si O O Si O O O Si O O O O O Hf O O Hf O O O O Hf O O O O O O O Hf O Hf O Hf O O Hf O O Hf Hf Hf Hf O Hf Hf O O Hf O O Hf O O O O O O Hf Hf O Hf O O O O O Hf Hf Hf O O Hf O Hf O O Hf O O O B O O O O O B B B O O O O O B O P O P B O O", "tags": "1011010000011000100100010110010101111111100011011001010111101110100100012111122221221221111122111222111211122112121221212111211212122222122112221111111111111111111111", "positions_angstrom": [[1.916, 5.944, 10.649], [8.428, 9.501, 7.365], [1.143, 2.508, 9.603], [9.844, 5.828, 12.787], [6.46, 1.243, 5.888], [8.59, 7.981, 12.157], [7.334, 5.438, 5.605], [0.918, 10.482, 6.403], [5.293, 10.36, 8.133], [8.407, 6.592, 6.064], [3.147, 2.494, 5.971], [8.12, 6.608, 14.537], [7.297, 8.221, 11.241], [2.041, 4.934, 5.942], [6.105, 4.55, 7.855], [6.341, 0.931, 7.481], [5.234, 10.44, 9.709], [0.314, 2.493, 8.215], [7.405, 8.448, 8.06], [1.993, 10.224, 10.001], [0.814, 1.424, 7.125], [8.409, 8.034, 5.233], [5.873, 8.886, 7.672], [4.807, 5.182, 10.102], [0.693, 5.272, 6.809], [5.625, 1.436, 10.424], [6.23, 2.251, 11.756], [3.574, 0.929, 6.017], [9.287, 2.164, 8.608], [5.272, 2.66, 9.391], [3.861, 0.274, 7.492], [4.707, 9.285, 13.885], [2.281, 0.068, 5.504], [0.719, 9.523, 9.234], [2.399, 6.28, 12.157], [9.652, 4.855, 11.527], [5.807, 4.713, 12.537], [0.752, 6.434, 9.607], [8.879, 1.117, 9.807], [9.159, 7.131, 13.431], [2.714, 0.479, 11.272], [7.872, 6.982, 7.556], [10.147, 10.115, 5.454], [5.003, 0.852, 5.218], [7.321, 1.006, 10.015], [0.538, 8.016, 9.785], [0.218, 3.897, 7.474], [6.901, 3.535, 12.356], [1.609, 1.477, 11.949], [9.927, 5.966, 6.038], [1.153, 6.205, 8.037], [6.378, 6.925, 11.283], [7.592, 0.254, 5.228], [4.064, 1.326, 11.178], [3.555, 4.084, 7.982], [9.575, 1.676, 11.18], [3.982, 6.61, 12.131], [8.177, 4.17, 11.602], [0.548, 2.341, 11.131], [6.264, 4.364, 6.223], [5.237, 5.831, 11.506], [9.831, 10.296, 9.538], [9.901, 5.627, 10.105], [4.898, 4.13, 8.896], [10.295, 8.058, 14.141], [6.743, 2.852, 5.774], [3.355, 4.049, 6.356], [0.33, 3.792, 11.764], [0.94, 9.397, 7.607], [4.732, 4.597, 5.668], [8.635, 9.6, 5.756], [7.57, 8.544, 9.698], [4.563, 9.571, 21.966], [9.698, 2.667, 19.233], [7.742, 6.694, 17.757], [7.746, 3.115, 17.998], [3.392, 1.908, 15.875], [7.332, 0.824, 23.726], [2.034, 9.569, 21.76], [0.792, 2.571, 23.348], [7.332, 7.827, 23.738], [5.546, 2.371, 19.277], [7.331, 4.32, 23.732], [4.888, 4.325, 23.774], [4.691, 9.315, 18.125], [4.888, 7.819, 23.777], [4.567, 2.573, 21.961], [8.567, 7.748, 20.032], [8.684, 0.652, 20.043], [0.623, 5.217, 19.178], [3.282, 4.392, 20.14], [3.383, 0.659, 14.393], [6.037, 2.572, 23.355], [9.81, 9.57, 21.969], [4.011, 5.154, 16.81], [5.286, 5.416, 18.488], [6.375, 1.728, 17.605], [4.89, 0.823, 23.777], [7.283, 6.08, 21.777], [6.035, 9.571, 23.358], [3.2, 3.801, 15.077], [3.217, 7.972, 20.157], [9.805, 6.531, 18.676], [0.786, 6.072, 23.351], [3.676, 2.546, 19.424], [1.787, 9.572, 19.677], [2.669, 9.224, 17.837], [3.449, 7.821, 22.246], [6.031, 6.072, 23.358], [2.889, 6.533, 17.787], [7.721, 1.344, 15.854], [8.696, 7.823, 22.259], [4.44, 0.758, 17.283], [7.281, 9.573, 21.773], [6.704, 6.206, 19.448], [4.566, 6.073, 21.958], [10.144, 4.325, 23.779], [3.477, 3.272, 17.555], [2.085, 7.824, 23.724], [3.278, 0.619, 20.014], [9.812, 6.075, 21.965], [2.266, 6.147, 19.675], [7.545, 9.433, 19.763], [5.284, 8.248, 16.71], [3.452, 4.322, 22.243], [5.951, 8.179, 19.516], [1.494, 1.296, 16.434], [2.038, 2.574, 21.76], [6.325, 0.689, 13.847], [2.085, 4.318, 23.717], [6.817, 7.089, 15.943], [3.454, 0.822, 22.243], [8.7, 4.323, 22.258], [10.145, 0.823, 23.777], [9.814, 2.575, 21.965], [0.79, 9.569, 23.35], [10.488, 6.844, 16.891], [8.702, 0.822, 22.255], [2.085, 0.819, 23.714], [5.569, 5.639, 15.723], [1.666, 7.772, 16.576], [2.036, 6.078, 21.764], [10.143, 7.82, 23.782], [7.287, 2.577, 21.771], [8.602, 3.494, 18.959], [6.656, 10.342, 18.233], [2.96, 9.834, 12.42], [5.568, 2.375, 15.607], [0.456, 0.597, 19.407], [8.428, 4.744, 19.627], [9.822, 1.334, 19.525], [3.575, 10.102, 13.575], [2.634, 4.947, 14.515], [1.987, 8.572, 14.786], [2.292, 5.029, 13.213], [1.56, 7.544, 12.67], [0.732, 7.838, 19.357], [0.299, 9.6, 16.785], [1.136, 8.087, 13.839], [6.523, 9.426, 12.16], [6.798, 1.859, 14.792], [7.342, 2.982, 13.903], [6.18, 9.615, 13.656], [0.876, 0.197, 16.603], [7.009, 8.885, 14.652], [2.565, 5.977, 15.437]]}, "structure_after_r2SCAN": {"cell_angstrom": [10.5, 10.5, 29.0], "elements": "O O O O Si O O Si Si Si O O Si O O O O Si Si O O O O O Si Si O Si O O O O O Si Si Si O Si Si Si Si O O O O O O Si O O O O O O O O O O Si Si Si O O Si O O Si O O O Si O O O O O Hf O O Hf O O O O Hf O O O O O O O Hf O Hf O Hf O O Hf O O Hf Hf Hf Hf O Hf Hf O O Hf O O Hf O O O O O O Hf Hf O Hf O O O O O Hf Hf Hf O O Hf O Hf O O Hf O O O B O O O O O B B B O O O O O B O P O P B O O", "tags": "1011010000011000100100010110010101111111100011011001010111101110100100012111122221221221111122111222111211122112121221212111211212122222122112221111111111111111111111", "positions_angstrom": [[1.966, 5.991, 10.626], [8.428, 9.501, 7.365], [1.148, 2.542, 9.601], [9.907, 5.904, 12.756], [6.46, 1.243, 5.888], [8.635, 8.076, 12.149], [7.334, 5.438, 5.605], [0.918, 10.482, 6.403], [5.293, 10.36, 8.133], [8.407, 6.592, 6.064], [3.147, 2.494, 5.971], [8.206, 6.698, 14.517], [7.332, 8.267, 11.228], [2.041, 4.934, 5.942], [6.105, 4.55, 7.855], [6.341, 0.931, 7.481], [5.253, 10.456, 9.71], [0.314, 2.493, 8.215], [7.405, 8.448, 8.06], [2.019, 10.26, 9.976], [0.814, 1.424, 7.125], [8.409, 8.034, 5.233], [5.873, 8.886, 7.672], [4.847, 5.19, 10.107], [0.693, 5.272, 6.809], [5.659, 1.457, 10.412], [6.26, 2.324, 11.731], [3.574, 0.929, 6.017], [9.287, 2.164, 8.608], [5.279, 2.662, 9.374], [3.861, 0.274, 7.492], [4.76, 9.446, 13.908], [2.281, 0.068, 5.504], [0.739, 9.546, 9.228], [2.454, 6.374, 12.111], [9.704, 4.904, 11.513], [5.86, 4.772, 12.547], [0.786, 6.47, 9.592], [8.895, 1.129, 9.813], [9.237, 7.215, 13.391], [2.745, 0.524, 11.233], [7.872, 6.982, 7.556], [10.147, 10.115, 5.454], [5.003, 0.852, 5.218], [7.342, 1.007, 10.048], [0.574, 8.046, 9.8], [0.218, 3.897, 7.474], [6.952, 3.599, 12.309], [1.636, 1.507, 11.929], [9.927, 5.966, 6.038], [1.153, 6.205, 8.037], [6.443, 6.953, 11.297], [7.592, 0.254, 5.228], [4.105, 1.361, 11.185], [3.555, 4.084, 7.982], [9.594, 1.714, 11.179], [4.042, 6.665, 12.114], [8.218, 4.25, 11.562], [0.566, 2.377, 11.127], [6.264, 4.364, 6.223], [5.289, 5.867, 11.491], [9.854, 10.313, 9.561], [9.948, 5.659, 10.093], [4.898, 4.13, 8.896], [10.382, 8.145, 14.093], [6.743, 2.852, 5.774], [3.355, 4.049, 6.356], [0.359, 3.823, 11.786], [0.94, 9.397, 7.607], [4.732, 4.597, 5.668], [8.635, 9.6, 5.756], [7.595, 8.574, 9.691], [4.378, 9.866, 21.914], [9.546, 2.895, 19.15], [7.721, 6.884, 17.713], [7.576, 3.402, 17.959], [3.445, 2.063, 15.754], [7.147, 1.12, 23.673], [1.849, 9.864, 21.708], [0.607, 2.867, 23.296], [7.147, 8.122, 23.685], [5.576, 2.261, 19.334], [7.147, 4.615, 23.68], [4.704, 4.62, 23.722], [4.722, 9.449, 17.917], [4.703, 8.114, 23.725], [4.382, 2.869, 21.909], [8.453, 8.043, 19.971], [8.544, 0.925, 20.005], [0.495, 5.486, 19.147], [3.188, 4.66, 20.082], [3.399, 0.816, 14.295], [5.852, 2.867, 23.302], [9.625, 9.866, 21.916], [4.051, 5.33, 16.789], [5.258, 5.621, 18.513], [6.309, 1.918, 17.518], [4.705, 1.119, 23.725], [7.098, 6.375, 21.724], [5.85, 9.866, 23.306], [3.172, 4.002, 15.131], [3.066, 8.236, 20.134], [9.754, 6.836, 18.577], [0.602, 6.367, 23.298], [3.766, 2.797, 19.465], [1.722, 9.85, 19.578], [2.682, 9.413, 17.778], [3.264, 8.117, 22.193], [5.846, 6.368, 23.306], [2.861, 6.703, 17.763], [7.748, 1.498, 15.861], [8.511, 8.118, 22.207], [4.474, 0.847, 17.085], [7.097, 9.868, 21.72], [6.665, 6.454, 19.43], [4.381, 6.369, 21.906], [9.959, 4.621, 23.727], [3.79, 3.378, 17.528], [1.9, 8.12, 23.672], [3.094, 0.967, 19.976], [9.627, 6.37, 21.912], [2.158, 6.403, 19.623], [7.422, 9.712, 19.706], [5.247, 8.281, 16.573], [3.267, 4.618, 22.19], [5.853, 8.428, 19.432], [1.555, 1.516, 16.387], [1.854, 2.869, 21.708], [6.471, 0.767, 13.8], [1.9, 4.614, 23.665], [6.859, 7.172, 15.86], [3.269, 1.117, 22.191], [8.515, 4.619, 22.205], [9.96, 1.118, 23.725], [9.63, 2.871, 21.913], [0.605, 9.864, 23.297], [10.507, 7.059, 16.816], [8.517, 1.118, 22.202], [1.9, 1.115, 23.661], [5.628, 5.696, 15.714], [1.694, 7.965, 16.49], [1.851, 6.373, 21.712], [9.958, 8.115, 23.729], [7.102, 2.873, 21.718], [8.439, 3.725, 18.937], [6.676, 10.495, 18.055], [3.026, 9.885, 12.383], [5.601, 2.506, 15.451], [0.297, 0.801, 19.299], [8.264, 4.928, 19.685], [9.685, 1.568, 19.445], [3.616, 10.215, 13.53], [2.648, 5.142, 14.507], [2.058, 8.761, 14.699], [2.301, 5.162, 13.212], [1.641, 7.659, 12.609], [0.643, 8.129, 19.264], [0.358, 9.811, 16.662], [1.216, 8.222, 13.761], [6.535, 9.467, 12.141], [6.878, 1.967, 14.733], [7.465, 3.054, 13.84], [6.234, 9.71, 13.628], [0.926, 0.416, 16.505], [7.05, 8.963, 14.627], [2.628, 6.203, 15.393]]}, "run_times": ["melt and quench of 2 cells with the learned potential PET-MAD, 64 runs (166 atoms): 1,981 to 5,864 s each on 4 vCPUs (AMD EPYC, Intel Xeon).", "r²SCAN relaxation, 127 runs (166 atoms): 99 to 917 s each on 16 vCPUs (AMD EPYC, Intel Xeon).", "HSE06 single point, 4 runs (166 atoms): 399 to 1,049 s each on 16 vCPUs (AMD EPYC, Intel Xeon)."]}